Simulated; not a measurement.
{"material": "Zn(0001) on LaAlO₃(11−20) (rhombohedral perovskite structure)", "family": "metal films on oxides and halides", "design": {"metal": "Zn(0001)", "substrate": "LaAlO3(11-20)"}, "interface": "Zn(0001) on LaAlO₃(11−20) (rhombohedral perovskite structure)", "metal_structure": "hcp", "model": "A clean film on a clean face, at 0 K. It is strained to a common cell with at least six of its atoms to a layer, and never to a smaller one or a multiple of that, even where the two lattices match, so it usually meets the face at many different sites. The work of adhesion is the work to part them, or twice the metal's surface energy if that is less. The contact angle follows from it by the Young–Dupré equation.", "method": "r²SCAN+rVV10 with PAW at 450 eV, in the DFT code. The learned potential PET-MAD searched for the face's reconstruction and the film's placing, and DFT relaxed the lowest that it found, with the ceramic's lower half held and the film's outer layers rigid. There is no dipole correction. Each material's crystal and surface energy, and an insulator's band edges, were calculated once beforehand, and aren't among this design's timed runs.", "check_against_measurements": {"summary": "The work of adhesion was compared with published wetting, mostly read at second hand (Harding 1970, Ogino 1973, Li 1992, Gladkikh 2015, and others). Nearly all is of liquid drops, whose works were divided by 0.78, the median ratio of the liquids' measured tensions to the calculated surface energies. On 46 pairs, changes were 0.73 J/m² off, against 0.84 for predicting none, but changes of substrate alone were no better than predicting none, and Fe, Co and Ni on silica came out about 1 J/m² too low. So the least change is supported only for a change of metal. A single contact angle, fitted to all pairs, does better, at 0.60. Pairs that reacted in the laboratory were left out, though some are allowed here, such as Ti on MgO. The angle was not scored, and the height and the barrier are unchecked. Three pairs that were found later, on Y₂O₃ and BaTiO₃, were missed by 0.4 to 0.6 J/m², and leave those figures nearly as they are. Only 16 of the listed crystals were compared, so the rest are unchecked, as are films of Sb, Bi and compounds.", "properties": {"work of adhesion": {"bar": "missed, with an error in a change of 0.73 J/m² where at most 0.45 was allowed, and 73% of signs right where 80% were needed", "least_change_taken_as_resolved": "0.8 J/m²"}}, "failed": {"a work of adhesion's change between two substrates": "an error in a change of 0.68 J/m², against a bar of 0.45 and 0.60 for predicting no change"}}, "work_of_adhesion_J_per_m2": 0.81, "work_to_part_J_per_m2": 0.81, "work_to_part_before_sides_relax_J_per_m2": 1.03, "work_to_part_by_PET_MAD_J_per_m2": 0.65, "given_back_as_sides_relax_J_per_m2": {"film": 0.16, "ceramic": 0.07}, "contact_angle_degrees": 67, "metal_surface_energy_J_per_m2": 0.58, "ceramic_surface_energy_mean_of_both_faces_J_per_m2": 1.86, "first_layer_above_highest_ceramic_atom_angstrom": 2.35, "first_layer_to_nearest_ceramic_atom": {"Zn–O": {"least_angstrom": 2.03, "mean_angstrom": 3.02, "film_atoms": 14, "film_atoms_near_the_least": 4, "near_means_within_angstrom": 0.35}, "Zn–La": {"least_angstrom": 3.5, "mean_angstrom": 3.8, "film_atoms": 14, "film_atoms_near_the_least": 9, "near_means_within_angstrom": 0.35}, "Zn–Al": {"least_angstrom": 3.21, "mean_angstrom": 3.98, "film_atoms": 14, "film_atoms_near_the_least": 4, "near_means_within_angstrom": 0.35}}, "in_the_top_angstrom_of_a_cell_of_the_bare_face": "3 O and 2 La", "area_angstrom2": 80.8, "film_principal_strains": [0.0409, -0.0651], "angle_as_laid_between_film_shortest_in_plane_bond_and_face_shortest_repeat_degrees": 0.0, "k_mesh": [5, 2, 1], "electron_barrier_with_HSE06_edges_eV": 1.1, "ceramic_HSE06_gap_on_its_mesh_eV": 5.29, "barrier_range_over_the_middle_atoms_eV": 0.33, "barrier_definition": "The bulk's HSE06 conduction edge, lined up on the electrostatic potential at the slab's middle atoms, less the slab's r²SCAN+rVV10 Fermi level. The range is the span of those atoms' line-ups. That span is between single sites of a thin, relaxed slab, and isn't the mean's error. In 173 test designs the innermost atoms alone moved the mean by at most about 0.25 eV.", "bulk_HSE06_and_r2SCAN_edges_seconds_on_16_CPUs": 36, "crystals": ["LaAlO₃ is indexed in R-3c, with a = 5.353 Å, c = 13.077 Å, as DFT relaxed it. It started from the Crystallography Open Database's entry 1521190, which PET-MAD relaxed first."], "structure_relaxed_by_PET_MAD": {"cell_angstrom": [[-0.014, 5.344, 0.0], [-15.127, 0.0, 0.0], [0.0, 0.0, 30.939]], "elements": ["O", "O", "O", "O", "O", "O", "La", "La", "La", "La", "Al", "Al", "Al", "Al", "O", "O", "O", "O", "O", "O", "O", "O", "O", "O", "O", "O", "La", "La", "La", "La", "Al", "Al", "Al", "Al", "O", "O", "O", "O", "O", "O", "O", "O", "O", "O", "O", "O", "La", "La", "La", "La", "Al", "Al", "Al", "Al", "O", "O", "O", "O", "O", "O", "O", "O", "O", "O", "O", "O", "La", "La", "La", "La", "Al", "Al", "Al", "Al", "O", "O", "O", "O", "O", "O", "Zn", "Zn", "Zn", "Zn", "Zn", "Zn", "Zn", "Zn", "Zn", "Zn", "Zn", "Zn", "Zn", "Zn", "Zn", "Zn", "Zn", "Zn", "Zn", "Zn", "Zn", "Zn", "Zn", "Zn", "Zn", "Zn", "Zn", "Zn", "Zn", "Zn", "Zn", "Zn", "Zn", "Zn", "Zn", "Zn", "Zn", "Zn", "Zn", "Zn", "Zn", "Zn", "Zn", "Zn", "Zn", "Zn", "Zn", "Zn", "Zn", "Zn", "Zn", "Zn", "Zn", "Zn", "Zn", "Zn"], "positions_angstrom": [[-3.806, 1.671, 5.5], [-11.37, 1.671, 5.5], [-7.553, 3.668, 5.5], [-15.117, 3.668, 5.5], [-1.905, 5.341, 6.412], [-9.469, 5.341, 6.412], [-1.898, 2.67, 6.418], [-9.462, 2.67, 6.418], [-5.68, 2.669, 6.457], [-13.243, 2.669, 6.457], [-0.032, 5.124, 6.594], [-7.596, 5.124, 6.594], [-3.764, 0.216, 6.594], [-11.328, 0.216, 6.594], [-5.687, 5.342, 6.539], [-13.251, 5.342, 6.539], [-3.74, 3.911, 7.615], [-11.304, 3.911, 7.615], [-0.057, 1.429, 7.616], [-7.62, 1.429, 7.616], [-0.078, 4.144, 8.091], [-7.641, 4.144, 8.091], [-3.719, 1.197, 8.091], [-11.282, 1.197, 8.091], [-5.68, 2.671, 9.063], [-13.244, 2.671, 9.063], [-5.687, 5.342, 9.209], [-13.25, 5.342, 9.209], [-1.904, 5.342, 9.22], [-9.468, 5.342, 9.22], [-3.802, 2.677, 9.187], [-11.365, 2.677, 9.187], [-15.122, 2.665, 9.187], [-7.558, 2.665, 9.187], [-1.898, 2.671, 9.292], [-9.462, 2.671, 9.292], [-7.461, 1.261, 10.464], [-15.025, 1.261, 10.464], [-3.898, 4.082, 10.464], [-11.462, 4.082, 10.464], [-7.468, 3.933, 10.614], [-15.032, 3.933, 10.614], [-3.891, 1.41, 10.614], [-11.455, 1.41, 10.614], [-1.909, 5.336, 11.799], [-9.464, 5.342, 11.799], [-1.911, 2.673, 11.819], [-9.452, 2.668, 11.817], [-5.681, 2.672, 11.833], [-13.246, 2.671, 11.818], [-15.137, 5.353, 11.887], [-7.565, 5.35, 11.89], [-3.791, -0.01, 11.894], [-11.351, -0.012, 11.884], [-5.685, 5.342, 12.04], [-13.251, 5.341, 12.036], [-3.733, 3.86, 13.008], [-11.272, 3.861, 12.995], [-0.091, 1.476, 13.005], [-7.629, 1.473, 13.006], [-3.727, 1.183, 13.512], [-11.283, 1.167, 13.502], [-0.07, 4.174, 13.509], [-7.622, 4.147, 13.503], [-5.68, 2.662, 14.516], [-13.241, 2.663, 14.419], [-5.688, 5.343, 14.636], [-13.247, 5.341, 14.618], [-1.889, 5.372, 14.725], [-9.48, 5.31, 14.699], [-3.766, 2.818, 14.461], [-11.335, 2.797, 14.427], [-0.022, 2.546, 14.432], [-7.592, 2.515, 14.458], [-1.895, 2.671, 14.628], [-9.462, 2.67, 14.619], [-7.567, 1.088, 15.598], [-15.057, 1.185, 15.64], [-3.802, 4.245, 15.601], [-11.423, 4.171, 15.612], [-1.494, 5.564, 18.306], [-1.414, 8.33, 18.424], [-3.561, 6.863, 18.086], [-3.612, 9.477, 17.582], [-5.722, 8.018, 18.347], [-5.722, 5.36, 18.395], [-7.827, 6.564, 17.579], [-7.864, 9.22, 18.142], [-10.019, 7.698, 18.315], [-10.001, 5.079, 18.36], [-12.248, 6.286, 18.237], [-12.04, 8.963, 17.466], [-14.449, 7.2, 17.42], [-14.313, 4.399, 18.066], [-1.892, 7.002, 20.716], [-1.94, 9.725, 20.789], [-4.068, 8.187, 20.609], [-4.068, 5.489, 20.486], [-6.269, 9.324, 20.69], [-6.246, 6.663, 20.747], [-8.417, 7.81, 20.578], [-8.406, 5.171, 20.638], [-10.601, 8.989, 20.677], [-10.599, 6.315, 20.638], [-12.747, 7.5, 20.742], [-12.774, 4.803, 20.575], [-14.887, 8.664, 20.679], [-14.771, 6.147, 19.933], [-1.202, 5.848, 23.069], [-1.209, 8.519, 23.069], [-3.366, 6.993, 23.069], [-3.373, 9.664, 23.069], [-5.53, 8.138, 23.069], [-5.523, 5.466, 23.069], [-7.687, 6.611, 23.069], [-7.694, 9.283, 23.069], [-9.851, 7.756, 23.069], [-9.845, 5.084, 23.069], [-12.009, 6.229, 23.069], [-12.015, 8.901, 23.069], [-14.172, 7.374, 23.069], [-14.166, 4.702, 23.069], [-1.926, 7.12, 25.439], [-1.933, 9.792, 25.439], [-4.09, 8.265, 25.439], [-4.083, 5.593, 25.439], [-6.254, 9.41, 25.439], [-6.247, 6.738, 25.439], [-8.411, 7.883, 25.439], [-8.404, 5.211, 25.439], [-10.575, 9.028, 25.439], [-10.568, 6.356, 25.439], [-12.732, 7.502, 25.439], [-12.725, 4.83, 25.439], [-14.896, 8.646, 25.439], [-14.889, 5.975, 25.439]]}, "structure_relaxed_by_DFT": {"cell_angstrom": [[-0.014, 5.344, 0.0], [-15.127, 0.0, 0.0], [0.0, 0.0, 30.939]], "elements": ["O", "O", "O", "O", "O", "O", "La", "La", "La", "La", "Al", "Al", "Al", "Al", "O", "O", "O", "O", "O", "O", "O", "O", "O", "O", "O", "O", "La", "La", "La", "La", "Al", "Al", "Al", "Al", "O", "O", "O", "O", "O", "O", "O", "O", "O", "O", "O", "O", "La", "La", "La", "La", "Al", "Al", "Al", "Al", "O", "O", "O", "O", "O", "O", "O", "O", "O", "O", "O", "O", "La", "La", "La", "La", "Al", "Al", "Al", "Al", "O", "O", "O", "O", "O", "O", "Zn", "Zn", "Zn", "Zn", "Zn", "Zn", "Zn", "Zn", "Zn", "Zn", "Zn", "Zn", "Zn", "Zn", "Zn", "Zn", "Zn", "Zn", "Zn", "Zn", "Zn", "Zn", "Zn", "Zn", "Zn", "Zn", "Zn", "Zn", "Zn", "Zn", "Zn", "Zn", "Zn", "Zn", "Zn", "Zn", "Zn", "Zn", "Zn", "Zn", "Zn", "Zn", "Zn", "Zn", "Zn", "Zn", "Zn", "Zn", "Zn", "Zn", "Zn", "Zn", "Zn", "Zn", "Zn", "Zn"], "positions_angstrom": [[-3.806, 1.671, 5.5], [-11.37, 1.671, 5.5], [-7.553, 3.668, 5.5], [-15.117, 3.668, 5.5], [-1.905, 5.341, 6.412], [-9.469, 5.341, 6.412], [-1.898, 2.67, 6.418], [-9.462, 2.67, 6.418], [-5.68, 2.669, 6.457], [-13.243, 2.669, 6.457], [-0.032, 5.124, 6.594], [-7.596, 5.124, 6.594], [-3.764, 0.216, 6.594], [-11.328, 0.216, 6.594], [-5.687, 5.342, 6.539], [-13.251, 5.342, 6.539], [-3.74, 3.911, 7.615], [-11.304, 3.911, 7.615], [-0.057, 1.429, 7.616], [-7.62, 1.429, 7.616], [-0.078, 4.144, 8.091], [-7.641, 4.144, 8.091], [-3.719, 1.197, 8.091], [-11.282, 1.197, 8.091], [-5.68, 2.671, 9.063], [-13.244, 2.671, 9.063], [-5.687, 5.342, 9.209], [-13.25, 5.342, 9.209], [-1.904, 5.342, 9.22], [-9.468, 5.342, 9.22], [-3.802, 2.677, 9.187], [-11.365, 2.677, 9.187], [-15.122, 2.665, 9.187], [-7.558, 2.665, 9.187], [-1.898, 2.671, 9.292], [-9.462, 2.671, 9.292], [-7.461, 1.261, 10.464], [-15.025, 1.261, 10.464], [-3.898, 4.082, 10.464], [-11.462, 4.082, 10.464], [-7.468, 3.933, 10.614], [-15.032, 3.933, 10.614], [-3.891, 1.41, 10.614], [-11.455, 1.41, 10.614], [-1.906, 5.345, 11.781], [-9.463, 5.349, 11.781], [-1.904, 2.677, 11.849], [-9.45, 2.671, 11.847], [-5.676, 2.674, 11.857], [-13.24, 2.674, 11.841], [-15.133, 5.353, 11.894], [-7.564, 5.352, 11.902], [-3.793, -0.003, 11.9], [-11.35, -0.005, 11.894], [-5.685, 5.344, 12.029], [-13.249, 5.345, 12.022], [-3.728, 3.859, 12.992], [-11.272, 3.856, 12.981], [-0.082, 1.486, 12.995], [-7.623, 1.494, 12.993], [-3.729, 1.199, 13.493], [-11.283, 1.18, 13.489], [-0.074, 4.169, 13.491], [-7.629, 4.157, 13.497], [-5.675, 2.682, 14.497], [-13.239, 2.68, 14.412], [-5.682, 5.351, 14.659], [-13.249, 5.353, 14.628], [-1.88, 5.384, 14.724], [-9.482, 5.323, 14.735], [-3.762, 2.838, 14.459], [-11.335, 2.815, 14.429], [-0.018, 2.542, 14.436], [-7.591, 2.522, 14.457], [-1.893, 2.675, 14.602], [-9.463, 2.674, 14.604], [-7.557, 1.092, 15.577], [-15.045, 1.18, 15.623], [-3.787, 4.275, 15.574], [-11.424, 4.199, 15.59], [-1.38, 5.674, 18.173], [-1.352, 8.409, 18.199], [-3.493, 6.904, 18.047], [-3.532, 9.565, 17.589], [-5.648, 8.066, 18.164], [-5.64, 5.404, 18.32], [-7.755, 6.587, 17.594], [-7.794, 9.249, 18.059], [-9.934, 7.723, 18.179], [-9.926, 5.085, 18.27], [-12.129, 6.294, 18.063], [-12.023, 8.932, 17.469], [-14.373, 7.2, 17.471], [-14.239, 4.486, 18.078], [-1.961, 7.066, 20.526], [-1.939, 9.751, 20.576], [-4.112, 8.223, 20.487], [-4.097, 5.538, 20.488], [-6.304, 9.343, 20.537], [-6.283, 6.696, 20.555], [-8.451, 7.829, 20.472], [-8.439, 5.175, 20.52], [-10.632, 8.966, 20.516], [-10.638, 6.307, 20.505], [-12.781, 7.456, 20.544], [-12.772, 4.749, 20.419], [-14.919, 8.61, 20.517], [-14.899, 5.971, 20.184], [-1.245, 5.809, 22.886], [-1.252, 8.481, 22.886], [-3.409, 6.954, 22.886], [-3.416, 9.626, 22.886], [-5.573, 8.1, 22.886], [-5.566, 5.428, 22.886], [-7.73, 6.573, 22.886], [-7.737, 9.245, 22.886], [-9.894, 7.718, 22.886], [-9.887, 5.046, 22.886], [-12.051, 6.191, 22.886], [-12.058, 8.863, 22.886], [-14.215, 7.336, 22.886], [-14.208, 4.664, 22.886], [-1.968, 7.082, 25.257], [-1.975, 9.754, 25.257], [-4.132, 8.227, 25.257], [-4.126, 5.555, 25.257], [-6.296, 9.372, 25.257], [-6.29, 6.7, 25.257], [-8.454, 7.845, 25.257], [-8.447, 5.173, 25.257], [-10.617, 8.99, 25.257], [-10.611, 6.318, 25.257], [-12.775, 7.463, 25.257], [-12.768, 4.792, 25.257], [-14.939, 8.608, 25.257], [-14.932, 5.937, 25.257]]}, "run_times": ["search of a film's placings with PET-MAD (136 atoms): 115 s on 16 vCPUs (Intel Xeon).", "r²SCAN+rVV10 relaxation of a slab, 5 runs (56 to 136 atoms): 36 to 473 s each on 16 vCPUs (AMD EPYC, Intel Xeon).", "r²SCAN+rVV10 levels of a slab (136 atoms): 96 s on 16 vCPUs (AMD EPYC)."]}